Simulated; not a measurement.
{"formula": "C28H40B2N8Ni", "space_group": "P-1", "property": "Bader charges", "method": {"name": "r²SCAN+rVV10, with Bader's analysis of the density", "program": "our DFT code", "known_error": "In our tests on over 100 crystals, our DFT code's and VASP's mean charges of an element differed by 0.01 e in the median, and by about 0.3 e at most, in perchlorates, where our DFT code's match a calculation with all the electrons."}, "notes": ["Sites are numbered by element in the order of the structure's list, and are given only where an element's atoms differ by 0.05 e or more.", "A Bader charge is not an oxidation state: in a salt it's usually smaller, and in an alloy it also counts how the atoms share the space.", "Our own script averages the atoms' charges, and gives any maximum of the density on a bond between two like atoms of a non-metal or metalloid to those atoms.", "The remaining notes are on the crystal's structure and ground state.", "In a crystal of molecules, the gap in r²SCAN+rVV10 was typically 35 to 45% narrower than by G₀W₀ in our tests."], "values": {"mean_charges_e": {"N": -0.9, "H": 0.01, "Ni": 1.0, "B": 2.09, "C": 0.06}, "charges_of_unlike_sites_e": {"N1": -0.79, "N2": -0.8, "N3": -1.0, "N4": -1.01, "H1": -0.01, "H2": -0.01, "H3": -0.02, "H4": -0.02, "H5": -0.01, "H6": -0.02, "H7": -0.05, "H8": 0.1, "H9": 0.09, "H10": -0.02, "H11": -0.02, "H12": -0.03, "H13": -0.02, "H14": -0.03, "H15": -0.04, "H16": -0.05, "H17": 0.11, "H18": 0.09, "H19": 0.08, "H20": 0.09, "C1": 0.02, "C2": 0.02, "C3": -0.52, "C4": 0.02, "C5": 0.02, "C6": 0.01, "C7": 0.02, "C8": 0.44, "C9": 0.45, "C10": -0.55, "C11": 0.44, "C12": -0.02, "C13": 0.44, "C14": 0.0}, "mean_basin_volumes_Å3": {"N": 10.4, "H": 6.6, "Ni": 10.9, "B": 2.0, "C": 9.4}}, "structure": {"cell": {"a": 7.434, "b": 9.182, "c": 10.502, "alpha": 90.08, "beta": 80.67, "gamma": 66.17}, "sites": [["N", "2i", 0.1558, 0.8791, 0.8478], ["N", "2i", 0.1655, 0.1091, 0.998], ["N", "2i", 0.2347, 0.9436, 0.7505], ["N", "2i", 0.2468, 0.1518, 0.8873], ["H", "2i", 0.0276, 0.4063, 0.2684], ["H", "2i", 0.0764, 0.8502, 0.5445], ["H", "2i", 0.0692, 0.5758, 0.1052], ["H", "2i", 0.0894, 0.5022, 0.3859], ["H", "2i", 0.1071, 0.6622, 0.4903], ["H", "2i", 0.1288, 0.9335, 0.3338], ["H", "2i", 0.1458, 0.8035, 0.1342], ["H", "2i", 0.1975, 0.6449, 0.89], ["H", "2i", 0.2032, 0.1127, 0.1919], ["H", "2i", 0.2366, 0.2031, 0.4289], ["H", "2i", 0.251, 0.0236, 0.4917], ["H", "2i", 0.2647, 0.4124, 0.561], ["H", "2i", 0.2768, 0.5205, 0.182], ["H", "2i", 0.2931, 0.3905, 0.7224], ["H", "2i", 0.3084, 0.7371, 0.3283], ["H", "2i", 0.4293, 0.1287, 0.6118], ["H", "2i", 0.4506, 0.8508, 0.5809], ["H", "2i", 0.4634, 0.2455, 0.8396], ["H", "2i", 0.469, 0.5629, 0.6615], ["H", "2i", 0.4701, 0.2405, 0.0995], ["Ni", "1a", 0, 0, 0], ["B", "2i", 0.1717, 0.1299, 0.7599], ["C", "2i", 0.0117, 0.524, 0.3035], ["C", "2i", 0.0424, 0.7874, 0.4695], ["C", "2i", 0.0685, 0.7701, 0.2206], ["C", "2i", 0.1151, 0.5923, 0.1966], ["C", "2i", 0.1467, 0.809, 0.3369], ["C", "2i", 0.1854, 0.1527, 0.5148], ["C", "2i", 0.2114, 0.3705, 0.6514], ["C", "2i", 0.2399, 0.7198, 0.8235], ["C", "2i", 0.2458, 0.1397, 0.0947], ["C", "2i", 0.2649, 0.1903, 0.6323], ["C", "2i", 0.3702, 0.8251, 0.6663], ["C", "2i", 0.3778, 0.68, 0.7085], ["C", "2i", 0.3783, 0.2079, 0.915], ["C", "2i", 0.3814, 0.2036, 0.0465]], "relaxed_in": "r²SCAN+rVV10", "starting_structure": "a measured one from the Crystallography Open Database"}, "ground_state": {"method": "r²SCAN+rVV10", "program": "our DFT code", "energy_above_hull_meV_per_atom": 179, "magnetic_order": "none"}, "notes_on_the_results": {"notes": ["The basins leave out 3% of the cell, where the density is under 0.001 electrons per bohr³."]}, "run_times": {"this_property": ["Our DFT code, r²SCAN+rVV10 single point with Bader charges (79 atoms, 60 k-points): 38 s on 16 vCPUs (AMD EPYC)."]}}